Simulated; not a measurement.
{"formula": "Cu2RuO5", "space_group": "P4mm", "property": "piezoelectric response", "method": {"name": "r²SCAN+rVV10, from the Berry phases and stresses of strained cells, the Born charges and the vibrations at Γ, at 0 K, with those charges from Berry phases, and with the electronic permittivity in HSE06, in its magnetic order and averaged over that order's domains", "program": "dft", "known_error": "In our tests of r²SCAN on three crystals like wurtzite, d₃₃ was 2 to 20% from the measured one, and a soft crystal's coefficients, or those whose electrons' and atoms' parts largely cancel, can be much further off; none of those tests was on a magnet."}, "notes": ["Perturbation theory here doesn't take r²SCAN with spin, so the electronic permittivity, on which k² and g rest in part, is HSE06's. In our tests HSE06's electronic permittivity was 5% below the measured one in MnO, and 7 to 25% below PBEsol+U's in four oxides.", "The coefficients are the independent ones of one structural domain, in Voigt's notation, with x along a and y in the plane of a and b. e is for a held strain, and d for a free crystal.", "The remaining notes are on the crystal's structure and ground state.", "r²SCAN binds monovalent Cu in oxides too weakly against divalent Cu and the metal, by about 0.1 eV for each Cu atom in our test against measurement. So it makes Cu₂O unstable against CuO and Cu, though the real one is stable.", "Without a U, the gap in r²SCAN+rVV10 of a compound with moments on an open d shell can be several times too narrow.", "r²SCAN+rVV10 can choose the wrong magnetic order, or give one to a crystal that really has none."], "caution": "Some of these results are doubtful; see the notes after them.", "structure": {"cell": {"a": 5.375, "c": 4.867}, "sites": [["Cu", "2c", 0.5, 0, 0], ["Ru", "1a", 0, 0, 0.1896], ["O", "1a", 0, 0, 0.5296], ["O", "4d", 0.2285, 0.2285, 0.0364]], "relaxed_in": "r²SCAN+rVV10", "starting_structure": "a calculated one from the Alexandria database"}, "values": {"largest_longitudinal_e_C_per_m2": null, "largest_longitudinal_d_pC_per_N": null, "largest_shear_d_pC_per_N": null, "size_of_hydrostatic_d_pC_per_N": null, "largest_longitudinal_g_mV_m_per_N": null, "largest_thickness_coupling_k2_percent": null, "largest_shear_thickness_coupling_k2_percent": null, "largest_clamped_film_e31f_C_per_m2": null, "largest_harvesting_figure_GPa": null, "e_C_per_m2": null, "d_pC_per_N": null}, "ground_state": {"method": "r²SCAN+rVV10", "program": "dft", "energy_above_hull_meV_per_atom": 179, "magnetic_order": "antiferromagnetic"}, "notes_on_the_results": {"notes": ["The numbers that follow are only as calculated, and are too unsure to count as results. With the atoms free, the lowest eigenvalue of the elastic constants, which counts a shear's constant twice, is 0.6 GPa, which is within its error of zero, so the calculation can't tell whether the crystal is mechanically stable.", "Piezoelectric stress coefficients, with x along a and y in the plane of a and b: e₁₅ = 0.03, e₃₁ = 0.14 and e₃₃ = 0.06 C/m². Strain coefficients, for a free crystal, as calculated but too unsure to count: d₁₅ = 96.6, d₃₁ = 0.5 and d₃₃ = 3.3 pC/N.", "Elastic constants, with the atoms free and no field: C₁₁ = 184, C₁₂ = 54.2, C₁₃ = 4.3, C₃₃ = 17.2, C₄₄ = 0.3 and C₆₆ = 41.2 GPa.", "The longitudinal e is largest in size along any direction 46° from c, at +0.09 C/m². Of that, +0.06 comes from the electrons with the atoms held, and +0.03 from the atoms' shifts.", "A plate's most nearly longitudinal thickness vibration has a coupling k² of up to 1.2%, with the plate's normal along (x, y, z) = (0.22, 0.22, 0.95). Along it, the static permittivity with the cell held is 3.2, and the stiffness against stretching is 16 GPa. A shear thickness vibration's k² is too unsure to count as a result, since a small error in the forces would change it by more than a quarter.", "In a film that its substrate holds in the plane, the transverse coefficient e₃₁,f, which is the charge on its faces for a stretch in the plane, is up to 0.13 C/m² in size, with the film's normal along c. With that normal, e₃₁,f is +0.13 C/m² for any stretch in the plane. Of the +0.13, +0.20 comes from the electrons with the atoms held, and −0.07 from the atoms' shifts, to which the vibration at 707 cm⁻¹ (95% O, by kinetic energy) gives −0.13. The harvesting figure e₃₁,f²/ε is up to 0.6 GPa, with the normal along c, where the film's relative permittivity is 3.0.", "The strain coefficients d are too unsure to count one by one, since together they would change by more than a quarter with C₁₁, C₂₂, … C₆₆ each 1 GPa stiffer and the vibrations stiffer by their likely error. Most of that change comes from the elastic constants. So stiffened, the largest longitudinal d would be 8.7 pC/N, a plate's largest voltage coefficient g would be 226 mV m/N and the largest shear coefficient would be 20.2 pC/N. The hydrostatic coefficient, which is the polarisation that an equal pressure on all sides gives, is less sensitive, and is 4.4 pC/N in size. For a field along the polar axis, in whichever sense gives the larger result, the least of the three principal strain coefficients is 0.5 pC/N. That is no further from zero than its error of 0.8 pC/N, so its sign isn't settled.", "Those oversensitive figures came out as follows: the shear k² 5.8%, the largest longitudinal d 38.0 pC/N, a plate's largest g 926.4 mV m/N and the largest shear coefficient 96.6 pC/N.", "A comparison in PBEsol, with a U of 7 eV on Cu, without dispersion forces, on the crystal relaxed again, gave no result. With the atoms free, the lowest eigenvalue of the elastic constants, which counts a shear's constant twice, is −0.6 GPa, which is within its error of zero, so the calculation can't tell whether the crystal is mechanically stable. That relaxation, and any run in PBEsol with phonons or Berry phases, count in this record's times, but not in its values.", "The remaining notes are on the crystal's structure and ground state.", "The crystal's relaxation began in space group Cm with 8 atoms in the primitive cell, and ended within 0.03 Å of the higher symmetry of space group P4mm."]}, "run_times": {"this_property": ["r²SCAN+rVV10 finite-difference Γ-point phonons with their ground state (8 atoms, 160 k-points, spin-polarised): 51 min on 16 vCPUs (AMD EPYC).", "r²SCAN+rVV10 single point with Berry-phase polarisation, 62 runs (8 atoms, spin-polarised): from 57 s (252 k-points) to 1.9 min (392 k-points) on 16 vCPUs, summing to 88 min.", "HSE06 single point (8 atoms, 48 k-points, spin-polarised): 44 s on 16 vCPUs (AMD EPYC).", "HSE06 DFPT permittivity and Born charges with their ground state (8 atoms, 48 k-points, spin-polarised): 16 min on 16 vCPUs (AMD EPYC).", "PBEsol+U single point, 4 runs (8 atoms, spin-polarised): from 11 s (36 k-points, light settings) to 21 s (72 k-points) on 4 vCPUs (AMD EPYC), summing to 63 s.", "PBEsol+U single point (8 atoms, 256 k-points, spin-polarised): 18 s on 16 vCPUs (AMD EPYC).", "PBEsol+U search for the lowest filling of the orbitals, 2 runs (8 atoms, 16 k-points, spin-polarised, light settings): 8 to 11 s each on 4 vCPUs (AMD EPYC).", "PBEsol+U relaxation, 3 runs (8 atoms, spin-polarised): from 16 s (108 k-points, 2 steps) to 27 s (128 k-points, 9 steps) on 16 vCPUs (AMD EPYC), summing to 64 s.", "PBEsol+U single point with band energies, 2 runs (8 atoms, 250 k-points, spin-polarised): 23 s (bands at 24 k-points) and 69 s (bands at 393 k-points) on 16 vCPUs (AMD EPYC).", "PBEsol+U DFPT Γ-point phonons, permittivity and Born charges with their ground state (8 atoms, 250 k-points, 360-point k-mesh for the field's response in a reduced basis, 896-point k-mesh for the sum of the electric susceptibility, spin-polarised): 27 min on 16 vCPUs (AMD EPYC).", "PBEsol+U single point with Berry-phase polarisation, 13 runs (8 atoms, 9×9×9 k-mesh, spin-polarised): 1.8 to 2.2 min each on 16 vCPUs (AMD EPYC), summing to 27 min.", "Together these used 57 vCPU-hours."]}}